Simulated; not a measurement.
{"material": "amorphous SiO₂/largely crystalline HfO₂ with an oxide layer of 50% Ce and 50% Zr", "family": "dipole layers between amorphous silica and largely crystalline hafnia", "design": {"dopant": "Ce", "codopant": "Zr", "share": 50}, "added_cations_1e14_per_cm2": {"Ce": 3.63, "Zr": 3.63}, "method": "Learned potentials made this structure. NEP89 quenched the two films, and PET-MAD relaxed them, and then, with every mass set to 25 u, melted the middle of the stack at 5000 K, held it at 3200 K for 4.5 ps, cooled it to 1400 K in 9 ps and then to 100 K, and relaxed it. r²SCAN at 500 eV (PAW, Γ point, dipole correction) then relaxed it for up to 12 steps, towards 0.12 eV/Å. Atoms tagged 0 stayed where the potentials put them, and those tagged 2 moved as one body. The undoped stacks' and crystalline oxides' values were calculated beforehand in the DFT code, with the same PAW files. A threshold shift is the vacuum step of a blank, which is the same stack with a layer of HfO₂, less this stack's.", "check_against_measurements": "This method missed its check: for six elements, differences between mean shifts were 0.32 V off, where 0.25 was allowed and predicting no change gives 0.44. That supports a large change's direction, and not its size. The other quantities are unchecked. No measured shift was compared for Ce. No measured shift was compared for Zr.", "limits": "There is no silicon channel, gate metal or fixed charge, and the layer was put at the interface by hand. The potentials have no explicit long-range electrostatics. PET-MAD's energies favour large dipoles more than r²SCAN's do, so it probably exaggerates differences between layers. The slab's free faces can set its gap. The melt's height is fixed by an assumed volume for each oxide, which the added thickness mostly repeats.", "note": "This is one small glass. Its step scatters from glass to glass by 0.6 to 1.2 V, depending on the layer, so only the mean of many is a prediction. A state's shares are as the DFT code divides it among the atoms, and another division would give other shares.", "zero_of_the_shifts": "The blank only adds HfO₂ to HfO₂, which should shift nothing, yet its vacuum step lies 0.26 ± 0.05 V from that of the stack with no layer, for an unknown cause. So the zero of these shifts is unsure by about that much, and those from the blank were mostly more negative than the measured ones.", "threshold_shift_of_all_cells_V": {"mean": -0.404, "standard_error": 0.06, "cells": 124, "mean_from_the_stack_with_no_layer": -0.144}, "r2SCAN": {"vacuum_step_hafnia_less_silica_eV": -0.858, "slab_gap_eV": 0.545, "highest_filled_state_shares": {"O": 0.95, "Si": 0.0, "Hf": 0.04, "Ce": 0.0, "Zr": 0.0}, "lowest_empty_state_shares": {"O": 0.03, "Si": 0.0, "Hf": 0.0, "Ce": 0.96, "Zr": 0.0}, "threshold_shift_V": -0.511, "largest_force_left_eV_per_angstrom": 0.08, "dopants": {"Ce": {"effective_coordination_number": 5.15, "oxygen_bond_angstrom": 2.23, "share_of_its_oxygens_on_Si": 0.42, "share_of_its_oxygens_on_Hf": 0.53}, "Zr": {"effective_coordination_number": 5.73, "oxygen_bond_angstrom": 2.098, "share_of_its_oxygens_on_Si": 0.29, "share_of_its_oxygens_on_Hf": 0.76}}, "Si_O_Si_bridges": 41, "oxygens_on_one_Si": 14, "O_O_bonds": 0}, "structure_from_the_learned_potentials": {"cell_angstrom": [10.5, 10.5, 29.0], "elements": "O O Si O O O O Si Si O O Si O O O Si O O Si Si Si O O Si O O O Si O O Si Si O O O O O Si Si O O O Si Si O O Si O O Si O O O O O O O O O Si O Si Si O O O O Si Si O O Si Hf O O O Hf Hf O O O Hf O Hf O Hf Hf O O Hf Hf O O O O Hf O O O O Hf Hf O Hf Hf O O O O O O O O O Hf Hf Hf Hf O O O O O Hf O O Hf O O O O Hf O O O Hf Hf O O O Hf O O O O O Ce O O O Zr O Zr O Ce O O Ce Zr O O O O O Zr Ce O O", "tags": "100010111010110001101101111100110011101101010001000101011110010100001000112212121111212222222122211212122112112211121222122111111112122211221221111111111111111111111111", "positions_angstrom": [[2.704, 2.296, 12.834], [0.514, 7.755, 7.912], [7.578, 5.099, 5.95], [5.448, 2.96, 7.305], [0.781, 7.108, 14.365], [6.96, 9.418, 5.733], [7.273, 2.641, 12.631], [2.075, 2.293, 14.375], [2.679, 0.507, 9.395], [1.35, 4.02, 5.366], [10.203, 10.283, 11.0], [0.034, 3.964, 6.35], [1.297, 1.348, 9.692], [5.113, 9.23, 12.499], [3.249, 5.728, 5.596], [6.077, 6.374, 8.204], [7.47, 6.648, 5.377], [9.873, 6.03, 9.648], [10.216, 1.043, 10.001], [3.808, 7.034, 6.36], [7.771, 2.433, 11.1], [9.352, 2.184, 10.781], [5.039, 7.69, 5.532], [8.981, 9.253, 11.314], [1.802, 7.404, 11.981], [8.036, 9.4, 9.983], [6.84, 1.213, 10.533], [6.828, 5.15, 10.837], [6.71, 7.757, 7.637], [0.316, 5.029, 7.542], [6.8, 10.367, 9.594], [2.066, 7.631, 13.563], [4.504, 6.445, 7.734], [2.979, 3.756, 7.437], [8.572, 4.428, 14.538], [3.337, 0.012, 10.812], [10.398, 5.371, 12.284], [4.164, 3.02, 8.262], [9.581, 6.265, 11.24], [7.608, 9.074, 15.976], [4.05, 3.232, 5.114], [1.938, 6.193, 9.52], [5.555, 2.891, 5.698], [4.445, 5.733, 13.174], [9.461, 0.794, 8.544], [3.743, 1.508, 8.67], [9.966, 0.881, 7.015], [5.48, 9.531, 9.868], [0.534, 10.145, 6.702], [2.902, 4.169, 5.846], [2.411, 9.718, 8.442], [6.128, 6.13, 9.774], [6.595, 4.036, 5.186], [8.005, 5.97, 11.537], [0.008, 2.388, 6.738], [5.625, 0.544, 18.066], [5.812, 4.707, 12.031], [3.524, 5.546, 11.752], [3.792, 7.858, 10.507], [0.559, 6.25, 8.553], [9.084, 4.483, 5.785], [4.429, 9.256, 11.052], [1.488, 8.949, 7.356], [4.386, 3.695, 9.711], [8.576, 0.774, 6.205], [6.12, 1.372, 5.523], [6.996, 5.216, 7.486], [7.029, 0.372, 6.459], [2.728, 6.706, 10.859], [2.605, 8.134, 6.47], [6.599, 0.377, 8.084], [6.583, 7.89, 6.013], [1.631, 1.987, 18.635], [5.43, 2.075, 20.043], [6.436, 5.545, 23.878], [1.516, 0.297, 22.072], [1.298, 5.641, 17.894], [2.628, 9.044, 22.354], [8.108, 5.603, 20.186], [9.293, 3.795, 21.874], [8.132, 2.06, 20.241], [6.758, 4.002, 14.071], [3.354, 2.124, 15.428], [9.617, 3.852, 19.726], [3.993, 2.047, 23.843], [2.738, 10.152, 15.53], [0.041, 0.293, 23.46], [4.046, 0.297, 21.878], [9.242, 2.046, 23.834], [2.63, 2.046, 22.363], [7.877, 5.544, 22.35], [9.24, 5.549, 23.83], [6.437, 9.04, 23.879], [2.862, 2.003, 20.254], [1.184, 2.045, 23.886], [5.292, 0.291, 23.463], [4.044, 3.794, 21.879], [2.901, 7.383, 18.138], [0.147, 2.084, 20.065], [6.763, 3.792, 22.072], [1.579, 9.129, 18.564], [5.291, 7.291, 23.457], [0.131, 5.621, 19.723], [5.291, 3.792, 23.464], [7.879, 2.043, 22.356], [5.652, 3.791, 18.117], [2.938, 5.478, 20.105], [1.514, 3.794, 22.073], [1.438, 9.074, 16.452], [5.341, 9.058, 19.774], [9.291, 7.293, 21.867], [6.764, 0.293, 22.069], [3.271, 3.174, 18.061], [1.198, 3.638, 14.518], [4.249, 3.805, 19.754], [0.039, 3.794, 23.462], [4.209, 7.255, 19.746], [2.627, 5.546, 22.357], [1.183, 5.547, 23.88], [9.295, 0.298, 21.872], [2.877, 9.041, 20.207], [4.042, 7.292, 21.873], [6.436, 2.041, 23.883], [4.307, 0.315, 19.693], [0.016, 5.734, 16.362], [0.434, 0.352, 18.273], [9.506, 0.31, 19.767], [0.29, 7.525, 18.12], [0.142, 9.065, 20.046], [5.574, 5.515, 16.129], [2.939, 0.257, 18.134], [0.038, 7.294, 23.454], [4.461, 8.899, 15.836], [1.51, 7.295, 22.062], [3.994, 9.042, 23.829], [7.877, 9.043, 22.349], [6.882, 5.523, 18.469], [8.13, 9.049, 20.117], [6.761, 7.294, 22.061], [1.185, 9.041, 23.879], [9.448, 7.348, 19.738], [9.243, 9.045, 23.824], [3.992, 5.547, 23.834], [7.38, 3.758, 10.224], [0.634, 3.708, 18.182], [8.622, 7.195, 14.521], [6.808, 9.183, 18.022], [3.353, 6.674, 14.072], [5.465, 5.543, 19.925], [9.72, 7.849, 11.449], [10.392, 5.119, 14.313], [5.814, 6.557, 13.578], [6.921, 2.103, 18.599], [8.184, 7.156, 18.058], [6.742, 8.502, 13.954], [8.2, 0.491, 18.209], [8.177, 3.845, 18.283], [4.259, 2.925, 11.693], [4.418, 3.71, 16.305], [8.099, 9.508, 12.642], [5.497, 7.184, 18.035], [6.158, 2.903, 15.542], [2.932, 5.309, 16.604], [2.469, 9.139, 13.877], [4.18, 6.952, 16.383], [9.716, 7.878, 16.027], [1.337, 0.925, 14.769], [4.472, 4.272, 13.947]]}, "structure_after_r2SCAN": {"cell_angstrom": [10.5, 10.5, 29.0], "elements": "O O Si O O O O Si Si O O Si O O O Si O O Si Si Si O O Si O O O Si O O Si Si O O O O O Si Si O O O Si Si O O Si O O Si O O O O O O O O O Si O Si Si O O O O Si Si O O Si Hf O O O Hf Hf O O O Hf O Hf O Hf Hf O O Hf Hf O O O O Hf O O O O Hf Hf O Hf Hf O O O O O O O O O Hf Hf Hf Hf O O O O O Hf O O Hf O O O O Hf O O O Hf Hf O O O Hf O O O O O Ce O O O Zr O Zr O Ce O O Ce Zr O O O O O Zr Ce O O", "tags": "100010111010110001101101111100110011101101010001000101011110010100001000112212121111212222222122211212122112112211121222122111111112122211221221111111111111111111111111", "positions_angstrom": [[2.54, 2.421, 12.485], [0.514, 7.755, 7.912], [7.578, 5.099, 5.95], [5.448, 2.96, 7.305], [0.487, 7.188, 14.065], [6.96, 9.418, 5.733], [7.109, 2.621, 12.616], [1.944, 2.304, 14.041], [2.634, 0.535, 9.362], [1.35, 4.02, 5.366], [10.248, 10.199, 10.905], [0.034, 3.964, 6.35], [1.264, 1.383, 9.653], [5.028, 9.379, 12.407], [3.249, 5.728, 5.596], [6.077, 6.374, 8.204], [7.47, 6.648, 5.377], [9.86, 6.067, 9.625], [10.2, 1.024, 9.996], [3.808, 7.034, 6.36], [7.702, 2.371, 11.122], [9.284, 2.079, 10.844], [5.039, 7.69, 5.532], [8.962, 9.269, 11.276], [1.642, 7.384, 11.743], [8.001, 9.391, 9.952], [6.746, 1.174, 10.544], [6.801, 5.073, 10.792], [6.71, 7.757, 7.637], [0.316, 5.029, 7.542], [6.756, 10.346, 9.581], [1.806, 7.695, 13.323], [4.504, 6.445, 7.734], [2.979, 3.756, 7.437], [8.5, 4.334, 14.425], [3.279, 0.048, 10.778], [10.364, 5.295, 12.167], [4.164, 3.02, 8.262], [9.523, 6.248, 11.205], [7.428, 9.18, 15.63], [4.05, 3.232, 5.114], [1.976, 6.147, 9.388], [5.555, 2.891, 5.698], [4.184, 5.779, 13.057], [9.461, 0.794, 8.544], [3.743, 1.508, 8.67], [9.966, 0.881, 7.015], [5.419, 9.517, 9.792], [0.534, 10.145, 6.702], [2.902, 4.169, 5.846], [2.411, 9.718, 8.442], [6.101, 6.089, 9.766], [6.595, 4.036, 5.186], [7.964, 5.887, 11.507], [0.008, 2.388, 6.738], [5.215, 0.673, 17.616], [5.768, 4.635, 11.972], [3.431, 5.522, 11.6], [3.758, 7.867, 10.482], [0.559, 6.25, 8.553], [9.084, 4.483, 5.785], [4.352, 9.295, 10.966], [1.488, 8.949, 7.356], [4.41, 3.685, 9.715], [8.576, 0.774, 6.205], [6.12, 1.372, 5.523], [6.996, 5.216, 7.486], [7.029, 0.372, 6.459], [2.684, 6.706, 10.728], [2.605, 8.134, 6.47], [6.599, 0.377, 8.084], [6.583, 7.89, 6.013], [1.184, 2.11, 18.184], [5.007, 2.202, 19.588], [5.954, 5.686, 23.412], [1.035, 0.438, 21.606], [1.075, 5.785, 17.743], [2.146, 9.185, 21.888], [7.668, 5.734, 19.737], [8.812, 3.937, 21.408], [7.687, 2.216, 19.76], [6.651, 4.091, 14.064], [3.267, 2.017, 15.01], [9.18, 3.976, 19.284], [3.512, 2.188, 23.377], [2.501, 10.24, 15.286], [-0.44, 0.435, 22.994], [3.565, 0.439, 21.412], [8.761, 2.188, 23.368], [2.149, 2.188, 21.897], [7.396, 5.686, 21.884], [8.759, 5.691, 23.364], [5.956, 9.181, 23.413], [2.415, 2.114, 19.79], [0.703, 2.186, 23.42], [4.811, 0.433, 22.997], [3.563, 3.935, 21.413], [2.604, 7.566, 17.705], [-0.293, 2.204, 19.619], [6.282, 3.934, 21.606], [1.171, 9.273, 18.164], [4.81, 7.433, 22.991], [-0.3, 5.741, 19.379], [4.81, 3.934, 22.998], [7.398, 2.185, 21.89], [5.232, 3.936, 17.762], [2.439, 5.587, 19.536], [1.033, 3.936, 21.607], [1.074, 9.167, 16.061], [4.918, 9.218, 19.35], [8.81, 7.435, 21.401], [6.282, 0.435, 21.603], [2.896, 3.168, 17.599], [1.206, 3.688, 14.382], [3.832, 3.908, 19.317], [-0.442, 3.936, 22.996], [3.862, 7.432, 19.321], [2.146, 5.688, 21.891], [0.702, 5.689, 23.414], [8.814, 0.44, 21.406], [2.453, 9.206, 19.764], [3.56, 7.434, 21.407], [5.955, 2.182, 23.417], [3.892, 0.473, 19.232], [-0.154, 5.854, 16.085], [0.02, 0.472, 17.826], [9.07, 0.459, 19.317], [0.001, 7.609, 17.81], [-0.305, 9.225, 19.619], [5.452, 5.571, 15.825], [2.548, 0.354, 17.607], [-0.443, 7.436, 22.988], [4.22, 8.983, 15.576], [1.029, 7.436, 21.596], [3.512, 9.184, 23.363], [7.396, 9.185, 21.883], [6.483, 5.653, 18.02], [7.678, 9.185, 19.636], [6.28, 7.435, 21.595], [0.704, 9.183, 23.413], [9.037, 7.474, 19.315], [8.762, 9.187, 23.358], [3.511, 5.689, 23.368], [7.359, 3.68, 10.191], [0.287, 3.867, 17.825], [8.297, 7.141, 14.266], [6.434, 9.33, 17.614], [3.047, 6.684, 13.896], [5.004, 5.677, 19.5], [9.575, 7.82, 11.49], [10.299, 5.085, 14.187], [5.507, 6.645, 13.355], [6.512, 2.24, 18.08], [7.86, 7.268, 17.612], [6.623, 8.566, 13.716], [7.801, 0.636, 17.737], [7.786, 3.991, 17.801], [4.334, 2.896, 11.661], [4.082, 3.744, 15.985], [8.103, 9.666, 12.574], [5.202, 7.33, 17.664], [5.976, 2.931, 15.449], [2.765, 5.394, 16.38], [2.281, 9.178, 13.608], [3.954, 7.027, 16.035], [9.478, 7.934, 15.708], [1.123, 0.983, 14.383], [4.23, 4.294, 13.782]]}, "run_times": ["melt and quench of 2 cells with the learned potential PET-MAD, 64 runs (168 atoms): 3,961 to 6,236 s each on 4 vCPUs (AMD EPYC, Intel Xeon).", "r²SCAN relaxation, 126 runs (168 atoms): 419 to 7,261 s each on 16 vCPUs (AMD EPYC, Intel Xeon).", "HSE06 single point, 4 runs (168 atoms): 572 to 2,660 s each on 16 vCPUs (AMD EPYC, Intel Xeon).", "r²SCAN relaxation, with no result as it passed its time limit: 21,604 s on 16 vCPUs (AMD EPYC)."]}